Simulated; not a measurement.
{"material": "C2 Ni₅Ge₃(100) on Pm-3m ZrRu(100)", "family": "joints between two conductors", "design": {"substrate": "ZrRu", "film": "Ni5Ge3", "fit": 1}, "method": "One abrupt interface between two stoichiometric slabs in vacuum, at 0 K, with the film strained to the substrate. Indices are on the axes of each space group's standard setting. Each crystal was relaxed beforehand in r²SCAN+rVV10 in VASP. The learned potential PET-MAD ranked its faces and endings, and with D3 chose the arrangement, and but for magnetic metals and some other magnets set the film's thinning and inner displacements and each slab's far face, which DFT holds as they are. r²SCAN+rVV10 in our DFT code (PAW, 480 eV, dipole correction) relaxed up to 6 Å on each side of the interface, and the same atoms of each slab alone, for up to three pairs of endings. The values are those of the pair with the highest work of separation less the cost of its two cuts, which is the potential's less what the bare slabs gain in DFT.", "check_against_measurements": {"summary": "The works were compared with published values for 30 pairs. The 6 pairs of solid elements, whose values rest on estimated surface energies, were 0.27 J/m² off (root mean square), but the 24 of a metal on a carbide, nitride or boride, mostly measured as liquid drops and then raised by 28% (the median by which the solid metals' calculated surface energies exceed their liquids' measured surface tensions), were 1.3 J/m² too high on average, and their differences hardly beat predicting none (1.15 against 1.26 J/m²). The work functions of 41 faces, nearly all of elements, were 0.31 eV off, and 0.11 eV too low on average. Works between other compounds, and the distance, are unchecked. About a fifth of the library was added after this comparison: most of its magnets, ordered alloys and semimetals, every crystal of over 24 atoms, and those with Pr, Nd or a noble gas.", "properties": {"work of separation": {"bar": "missed, with an error in a change of 1.18 J/m², against a bar of 0.45 and 1.44 for predicting no change", "least_change_taken_as_resolved": "1.45 J/m²"}, "contact potential": {"bar": "missed, with an error in a change of 0.41 eV, against a bar of 0.30 and 0.82 for predicting no change", "least_change_taken_as_resolved": "0.45 eV"}}}, "warnings": ["Nothing tests how far the two crystals would react in time, or whether this interface could be grown. Other faces, endings or oxygen contents can give very different values."], "substrate": {"formula": "ZrRu", "space_group": "Pm-3m", "lattice_lengths_A": [3.254, 3.254, 3.254], "face": "(100)", "cells_in_the_ending": 1, "outer_planes_before_relaxing": "Zr, Ru at 1.6 Å", "on_the_relaxed_bare_face": "each element's outermost atom lies at a depth of 0.0 Å for Zr and 1.5 Å for Ru", "bare_work_function_eV": 4.22}, "film": {"formula": "Ni5Ge3", "space_group": "C2", "lattice_lengths_A": [10.693, 6.659, 6.286], "face": "(100)", "cells_in_the_ending": 1, "outer_planes_before_relaxing": "Ni₂, Ni₂Ge₂ at 0.8 Å, Ni₂ at 1.6 Å, Ni₂Ge₂ at 2.4 Å", "on_the_relaxed_bare_face": "each element's outermost atom lies at a depth of 0.0 Å for Ni and 0.3 Å for Ge", "note": "The lattice lengths are the unstrained crystal's, and the bare levels the strained film's.", "bare_work_function_eV": 4.84}, "fit": "1 cell of Ni₅Ge₃(100) on 4 of ZrRu(100), with [010] along [010], in 42.4 Å² and 80 atoms; the film is strained by +3.5% and −2.3% in the plane and −0.6% along its normal", "values": {"work_of_separation_J_per_m2": 4.43, "shortest_distance_across_A": 2.53, "contact_potential_eV": 0.63}, "standard_errors": {}, "definitions": {"work_of_separation_J_per_m2": "The energy to part the interface into two relaxed slabs, with the film still strained.", "shortest_distance_across_A": "The shortest distance between an atom of the substrate and one of the film.", "contact_potential_eV": "The film's work function less the substrate's, on the bare faces that join."}, "search": ["the learned potential PET-MAD, with D3's dispersion, relaxed 48 placings of 6 pairs of endings, and has a work of separation of 4.74 J/m² for this one", "ZrRu ends, before relaxing and in one cell of its face, in Zr, Ru at 1.6 Å", "Ni₅Ge₃ ends, before relaxing and in one cell of its face, in Ni₂, Ni₂Ge₂ at 0.8 Å, Ni₂ at 1.6 Å, Ni₂Ge₂ at 2.4 Å", "Ni₅Ge₃ is chiral, and the search may have laid it in either hand"], "other_endings": ["in the same DFT with ZrRu ending in Ru, Zr at 1.6 Å, which ranks 0.47 J/m² behind: contact potential +0.76 eV and work of separation 4.05 J/m², with a bare work function of 4.08 eV for ZrRu and Ni–Ru nearest across (its joined cell's furthest atom, of Ni, moved 0.67 Å)", "in the same DFT with ZrRu ending in Ru, Zr at 1.6 Å and Ni₅Ge₃ ending in Ge₂, Ni₂ at 0.7 Å, Ni₂Ge₂ at 1.5 Å, Ni₂ at 2.3 Å, which ranks 0.64 J/m² behind: contact potential +0.81 eV and work of separation 3.89 J/m², with a bare work function of 4.08 eV for ZrRu, a bare work function of 4.89 eV for Ni₅Ge₃ and Ge–Ru nearest across (its joined cell's furthest atom, of Ge, moved 0.64 Å)"], "bonding": "shortest distance across 2.53 Å (Ni–Zr, the film's atom first); contacts within 1.17 times their covalent radii and 0.7 Å of both atoms' shortest: Ni–Zr 33.1 per nm² at 2.53–3.22 Å, Ge–Zr 11.8 per nm² at 2.79–3.21 Å, Ni–Ru 4.7 per nm² at 2.85–2.91 Å", "structure": {"cell_A": [[6.508, 0.0, 0.0], [0.0, 6.508, 0.0], [0.0, 0.0, 38.4]], "symbols": "Ru Zr Ru Zr Ru Zr Ru Zr Ru Zr Ru Zr Ru Zr Ru Zr Ru Zr Ru Zr Ru Zr Ru Zr Ru Zr Ru Zr Ru Zr Ru Zr Ge Ge Ni Ni Ge Ge Ni Ni Ni Ni Ni Ni Ge Ge Ni Ni Ge Ge Ni Ni Ge Ge Ni Ni Ni Ni Ni Ni Ge Ge Ni Ni Ge Ge Ni Ni Ge Ge Ni Ni Ni Ni Ni Ni Ge Ge Ni Ni", "substrate_atoms": 32, "positions_from_the_learned_potential_A": [[1.63, 1.62, 6.54], [6.51, 6.5, 7.79], [1.63, 1.62, 9.52], [0.0, 0.0, 11.08], [1.62, 1.63, 12.73], [0.02, 0.02, 14.34], [1.64, 1.65, 15.95], [0.26, 0.2, 17.61], [1.63, 4.87, 6.54], [6.51, 3.25, 7.79], [1.63, 4.88, 9.52], [0.0, 3.25, 11.08], [1.62, 4.88, 12.75], [6.48, 3.27, 14.34], [1.61, 4.87, 16.04], [6.21, 3.45, 17.61], [4.88, 1.62, 6.54], [3.25, 6.5, 7.79], [4.88, 1.62, 9.52], [3.25, 0.0, 11.08], [4.87, 1.63, 12.75], [3.27, 6.49, 14.36], [4.87, 1.62, 16.02], [3.43, 6.31, 17.67], [4.88, 4.87, 6.54], [3.25, 3.25, 7.79], [4.88, 4.88, 9.52], [3.25, 3.25, 11.08], [4.87, 4.88, 12.73], [3.23, 3.24, 14.4], [4.85, 4.9, 15.92], [3.01, 3.04, 17.87], [0.38, 5.38, 31.86], [5.62, 2.13, 31.86], [1.25, 1.05, 31.28], [4.75, 4.31, 31.28], [3.2, 6.19, 30.96], [2.8, 2.93, 30.96], [5.44, 0.16, 30.55], [0.57, 3.41, 30.56], [1.22, 5.7, 29.55], [4.78, 2.45, 29.55], [3.39, 4.5, 29.16], [2.62, 1.24, 29.16], [5.74, 4.64, 28.97], [0.27, 1.39, 28.96], [1.29, 3.52, 28.19], [4.72, 0.27, 28.18], [3.66, 2.46, 27.47], [2.34, 5.71, 27.46], [4.66, 4.65, 26.83], [1.35, 1.41, 26.82], [0.17, 3.53, 26.13], [5.84, 0.27, 26.13], [2.45, 3.7, 25.93], [3.56, 0.44, 25.93], [4.62, 2.68, 25.24], [1.37, 5.94, 25.22], [0.28, 1.67, 24.53], [5.7, 4.91, 24.53], [2.56, 1.84, 24.34], [3.42, 5.07, 24.34], [4.67, 0.68, 23.71], [1.44, 3.95, 23.62], [0.31, 6.17, 22.89], [5.55, 2.88, 22.88], [1.3, 1.87, 22.26], [4.58, 5.0, 22.3], [3.18, 0.45, 21.98], [2.65, 3.75, 21.38], [5.38, 1.0, 21.3], [0.38, 4.17, 21.38], [1.16, 6.49, 20.67], [4.73, 3.33, 20.37], [3.41, 5.58, 20.13], [2.87, 1.66, 20.07], [5.66, 5.48, 19.82], [0.57, 2.21, 19.92], [1.41, 4.75, 19.01], [4.98, 1.43, 18.92]], "relaxed_positions_A": [[1.63, 1.62, 6.54], [6.51, 6.5, 7.79], [1.63, 1.62, 9.52], [0.0, 0.0, 11.08], [1.63, 1.64, 12.73], [0.01, 0.03, 14.34], [1.65, 1.67, 15.94], [0.25, 0.22, 17.58], [1.63, 4.87, 6.54], [6.51, 3.25, 7.79], [1.63, 4.88, 9.52], [0.0, 3.25, 11.08], [1.63, 4.89, 12.74], [6.48, 3.28, 14.34], [1.62, 4.88, 15.99], [6.23, 3.46, 17.61], [4.88, 1.62, 6.54], [3.25, 6.5, 7.79], [4.88, 1.62, 9.52], [3.25, 0.0, 11.08], [4.87, 1.64, 12.74], [3.26, 6.51, 14.35], [4.87, 1.64, 15.98], [3.42, 6.33, 17.66], [4.88, 4.87, 6.54], [3.25, 3.25, 7.79], [4.88, 4.88, 9.52], [3.25, 3.25, 11.08], [4.88, 4.89, 12.73], [3.23, 3.25, 14.38], [4.85, 4.9, 15.92], [3.03, 3.08, 17.81], [0.38, 5.35, 31.86], [5.62, 2.09, 31.86], [1.26, 1.01, 31.28], [4.75, 4.27, 31.28], [3.21, 6.15, 30.96], [2.8, 2.9, 30.96], [5.44, 0.12, 30.55], [0.57, 3.37, 30.56], [1.22, 5.66, 29.55], [4.79, 2.41, 29.55], [3.39, 4.46, 29.16], [2.62, 1.21, 29.16], [5.74, 4.61, 28.97], [0.27, 1.35, 28.96], [1.3, 3.48, 28.19], [4.72, 0.23, 28.18], [3.66, 2.42, 27.47], [2.35, 5.68, 27.46], [4.66, 4.62, 26.83], [1.35, 1.37, 26.82], [0.18, 3.49, 26.13], [5.85, 0.23, 26.13], [2.46, 3.66, 25.93], [3.57, 0.4, 25.93], [4.63, 2.64, 25.24], [1.38, 5.9, 25.22], [0.29, 1.63, 24.52], [5.7, 4.87, 24.53], [2.56, 1.81, 24.35], [3.43, 5.04, 24.36], [4.67, 0.66, 23.69], [1.46, 3.95, 23.58], [0.3, 6.12, 22.86], [5.58, 2.83, 22.84], [1.31, 1.81, 22.27], [4.59, 4.97, 22.32], [3.2, 0.41, 21.94], [2.66, 3.67, 21.4], [5.4, 0.94, 21.23], [0.39, 4.12, 21.3], [1.17, 6.43, 20.66], [4.73, 3.3, 20.39], [3.4, 5.47, 20.13], [2.88, 1.61, 20.03], [5.65, 5.43, 19.78], [0.58, 2.15, 19.91], [1.44, 4.83, 18.89], [4.97, 1.48, 18.83]], "largest_force_eV_per_A": 0.02}, "run_times": ["structure search with the learned potential PET-MAD and D3 (80 atoms): 225 s on 16 vCPUs (Intel Xeon).", "r²SCAN+rVV10 relaxation of a slab in our DFT code, 7 runs (32 to 80 atoms): 126 to 604 s each on 16 vCPUs (AMD EPYC, Intel Xeon).", "r²SCAN+rVV10 single point of a slab in our DFT code, 7 runs (32 to 80 atoms): 33 to 348 s each on 16 vCPUs (AMD EPYC, Intel Xeon)."]}